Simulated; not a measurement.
{"material": "amorphous C₆₀Si₄₀ at 2.815 g/cm³", "nominal_atomic_percent": {"C": 60.0, "Si": 40.0}, "how_its_cells_were_made": "Learned potentials (NEPs) cooled 6 melts of about 100 atoms (starting temperature 4000 to 4300 K) at 9.1 to 570 K/ps, at the stated density. Of several coolings of each, the amorphous one of lowest energy was annealed by the learned potential PET-MAD. The amorphous ones were 6 from the NEP fitted to PBEsol. VASP, in r²SCAN+rVV10 without spin, then relaxed each glass's atoms at 0 K. Springs hindered gas molecules from forming while it was hot. The density is an input. So fast a quench leaves far more dangling bonds than a real film has, and the composition may really crystallise or unmix.", "cell": "Number 1 of 6. One cell's values scatter about the glass's.", "atoms_in_the_cell": {"C": 60, "Si": 40}, "structure": {"method": "A learned potential's quench, last relaxed in r²SCAN+rVV10 by our DFT code.", "cubic_cell_side_angstrom": 10.284, "positions_angstrom": {"C": [[0.22, 1.34, 9.77], [4.79, 8.47, 5.82], [5.23, 2.16, 4.6], [6.84, 0.05, 5.31], [6.65, 4.94, 10.23], [9.1, 6.09, 2.8], [1.97, 3.58, 0.31], [8.72, 6.84, 6.83], [3.73, 5.39, 8.94], [8.24, 7.17, 5.39], [3.46, 6.36, 7.69], [8.52, 3.43, 3.86], [5.25, 2.82, 3.18], [1.08, 6.2, 0.69], [9.64, 1.32, 2.55], [7.73, 5.94, 7.69], [5.12, 1.1, 7.33], [7.82, 2.01, 9.95], [2.49, 2.03, 7.78], [6.75, 5.33, 1.45], [2.36, 9.87, 5.81], [7.75, 4.04, 4.99], [5.75, 7.7, 8.88], [8.57, 1.8, 3.62], [8.6, 4.64, 8.1], [1.48, 9.36, 6.79], [6.23, 2.24, 2.38], [1.03, 7.77, 4.04], [3.82, 7.45, 0.97], [2.42, 1.28, 1.97], [1.21, 4.0, 3.11], [6.4, 1.13, 4.52], [0.7, 2.2, 5.05], [0.97, 4.49, 8.18], [7.97, 9.68, 8.3], [6.39, 5.62, 6.89], [3.9, 1.37, 4.81], [4.2, 3.8, 2.62], [0.76, 8.96, 1.28], [7.08, 1.33, 3.24], [8.05, 8.84, 2.86], [4.67, 9.42, 2.88], [1.98, 9.9, 4.48], [0.68, 9.23, 4.17], [9.86, 9.63, 5.2], [3.14, 3.99, 5.67], [6.09, 10.04, 0.63], [9.33, 3.86, 0.94], [9.87, 5.91, 6.75], [8.21, 7.6, 0.16], [0.13, 9.29, 6.52], [9.98, 5.0, 7.85], [0.33, 5.55, 5.61], [5.42, 6.34, 3.93], [0.42, 8.05, 8.88], [2.3, 7.25, 3.61], [5.98, 4.12, 7.33], [8.44, 1.72, 6.95], [4.65, 2.47, 10.04], [3.1, 9.99, 9.73]], "Si": [[5.2, 4.14, 9.17], [10.16, 7.62, 0.2], [5.21, 5.47, 2.38], [4.39, 7.87, 4.1], [1.57, 0.23, 0.48], [2.38, 2.23, 5.93], [5.13, 7.16, 7.11], [6.55, 9.9, 2.47], [7.9, 7.11, 1.94], [2.04, 5.15, 9.69], [7.13, 6.5, 9.35], [7.0, 8.95, 9.68], [0.06, 3.92, 4.55], [4.85, 3.02, 6.28], [4.38, 9.24, 0.95], [8.88, 1.04, 8.71], [2.18, 5.17, 6.76], [4.21, 10.23, 6.05], [8.31, 4.55, 2.34], [1.06, 2.08, 3.09], [3.87, 1.27, 8.72], [9.35, 2.03, 0.82], [9.87, 9.65, 2.56], [8.07, 8.94, 4.76], [9.37, 8.47, 7.76], [3.31, 0.35, 3.36], [3.36, 2.8, 1.17], [1.33, 2.72, 9.01], [2.01, 8.77, 8.5], [0.7, 4.52, 1.4], [6.87, 5.81, 5.03], [6.91, 0.49, 7.09], [2.89, 4.53, 3.84], [2.09, 7.44, 1.69], [8.13, 3.87, 9.81], [4.16, 7.06, 9.54], [6.18, 1.68, 0.5], [9.78, 6.68, 4.31], [7.74, 3.44, 6.77], [9.41, 1.23, 5.33]]}}, "density": {"method": "It's an input.", "g_per_cm3": 2.81}, "pressure": {"method": "The static pressure at that density, in r²SCAN+rVV10 by our DFT code.", "known_error": "It was within 1.5 GPa of VASP's in 19 films. It depends on the quench, and isn't a prediction of a deposited film's stress.", "gpa": -7.7}, "thermal_conductivity": {"method": "Calculated by the harmonic theory of Allen and Feldman, in r²SCAN+rVV10 without spin, by our plane-wave PAW DFT code. That relaxed the cell's atoms again at its volume, to 0.003 eV/Å, and found its force constants by perturbation theory, at 500 eV and the k-point (¼, ¼, ¼). They were interpolated to 4×4×4 wavevectors. The long-ranged forces of the Born charges are left out in this cell, where the filled and empty levels at that k-point, which may be a defect's, lie within 0.5 eV, and the levels there are smeared by 0.05 eV. A mode's diffusivity sums its couplings to the others by the heat flux, and we gave that sum's delta function a Gaussian's standard deviation of 1.8 meV, which is four spacings of the lower half of the modes. The modes have Bose–Einstein statistics, and the structure is frozen at every temperature. Anharmonicity, the long free paths of sound waves, any electrons' heat and a film's interfaces are left out.", "known_error": "It failed its check, and can read far too low. For 17 films of silicon nitride, silicon and carbon at room temperature, it gave a median 0.7 of the measured value, and 0.4 to 1.0 for eight in ten. It told them apart no better than one constant does. Hydrogenated silicon came out at a third of the measured value, and a bulk diamond-like carbon at under a tenth. Three carbon films read 0.8 to 1.5 at room temperature, and 0.4 to 0.9 at 100 K.", "cautions": ["Some of these results are doubtful; see the notes after them."], "at_300_k_w_per_m_k": 1.3, "along_x_y_and_z_at_300_k_w_per_m_k": [1.3, 1.14, 1.45], "by_temperature_w_per_m_k": {"100 K": 0.492, "150 K": 0.809, "200 K": 1.04, "250 K": 1.19, "300 K": 1.3, "400 K": 1.43, "500 K": 1.5, "600 K": 1.54}, "notes_on_the_results": {"cautions": ["In this cell, halving or doubling the Gaussian changes the value at 100 K by 19%."]}}, "run_times": ["r²SCAN+rVV10 relaxation, perturbation theory and Allen–Feldman sums in our DFT code (100 atoms): 426 s on 16 vCPUs (AMD EPYC)."]}